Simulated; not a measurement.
{"series": "Crystals of Pr with 3 ligands bound by 5 C", "what_changes": "the ligands, or the crystal's form", "about": "These values are gathered from the members' own records, and the series may have further members that aren't given here. A pair of members is compared in the methods that have both. The methods disagree on it if two put it in opposite orders, each by more than any stated margin, and it's otherwise too close to tell if one is within that margin. Signs are counted likewise. A percentage is null where the mean size is within the margin. Agreement between methods doesn't show that they're right.", "quantities": [{"quantity": "the static energy of sublimation, in kJ/mol", "methods_and_checks": ["Plane-wave PAW DFT in VASP 6.6.1, at 520 eV, without spin–orbit coupling. rev-vdW-DF2 relaxed the crystal, with its cell and in its starting symmetry unless a mode at Γ proved clearly unstable, and the free molecule. r²SCAN-D4, r²SCAN+rVV10 and, in all but the dearest crystals, PBE0-D4 are single points on those structures. The compound is taken to stay this crystal and to evaporate whole: melting, other crystal forms, the loss of a ligand and decomposition weren't calculated, so a value doesn't show that it can be sublimed. In a check against measurements, rev-vdW-DF2 met our marks for enthalpies and temperatures, but missed our mark for changes between like compounds. They're mostly halides, carbonyls, cyclopentadienyls and β-diketonates, with no amide or alkoxide. Some vibrations, single points and gases' shapes were redone after its first scores. On 69 measured crystals the enthalpy's mean error was 13% in rev-vdW-DF2, 13% in r²SCAN-D4, 19% in r²SCAN+rVV10 and 11% in PBE0-D4, with biases of +8%, +3%, +17% and +3%. Part of that is the measurements', as two of one compound differ by 13% on average, in the 39 that have several. In rev-vdW-DF2 the change between 92 like pairs was off by 14 kJ/mol (81% of its mean size), with the right sign in 40 of the 53 changes of 10 kJ/mol or more. On 29, the kelvins at which a measured pressure is reached were off by 8%, 12%, 8% and 12%, in that order of methods, and the pressures by a mean 1.0, 1.6, 1.0 and 1.7 powers of ten. For the 16 metal-organics, hypothetical packings included, log10 of the calculated pressure over the measured one averaged +1.2, +1.9, +0.1 and +2.4, and 9 M(acac)3's entropies of sublimation were 12 to 20% too high, which r²SCAN+rVV10's high enthalpies offset. Hypothetical packings were off by 24% in 25 enthalpies and 15% in 6 temperatures, in rev-vdW-DF2. The worst temperature, ZrBr4's, was off by -44%."], "members": [{"member": "Pr(C5HMe4)3 (C5HMe4 is Cc1c(C)c(C)[cH-]c1C) in R-3, COD 4333137", "rev-vdW-DF2": 154.0, "r²SCAN-D4": 134.6, "r²SCAN+rVV10": 160.3, "PBE0-D4": 125.0}, {"member": "Pr(C5H4SiMe3)3 (C5H4SiMe3 is C[Si](C)(C)c1cc[cH-]c1) in Pbca, COD 4120018", "rev-vdW-DF2": 152.2, "r²SCAN-D4": 128.1, "r²SCAN+rVV10": 148.5, "PBE0-D4": 132.2}, {"member": "Pr(C13H23)3 (C13H23 is C=C(C=C([CH2-])C(C)(C)C)C(C)(C)C) in P-1, COD 7047467", "rev-vdW-DF2": 173.3, "r²SCAN-D4": 145.0, "r²SCAN+rVV10": 177.1, "PBE0-D4": 135.5}], "agreement": {"margin": 2.0, "all methods": {"on_each_member's_sign": {"agree": 3, "disagree": 0}, "on_each_pair's_order": {"agree": 2, "disagree": 1}}, "r²SCAN-D4 against rev-vdW-DF2": {"on_each_member's_sign": {"agree": 3, "disagree": 0}, "on_each_pair's_order": {"agree": 2, "disagree": 0, "too_close_to_tell": 1}, "mean_difference": -23.9, "mean_absolute_difference_as_percent_of_the_mean_size": 15.0, "mean_absolute_difference_in_changes_between_members_as_percent_of_their_mean_size": 42.2}, "r²SCAN+rVV10 against rev-vdW-DF2": {"on_each_member's_sign": {"agree": 3, "disagree": 0}, "on_each_pair's_order": {"agree": 2, "disagree": 0, "too_close_to_tell": 1}, "mean_difference": 2.13, "mean_absolute_difference_as_percent_of_the_mean_size": 2.9, "mean_absolute_difference_in_changes_between_members_as_percent_of_their_mean_size": 47.4}, "PBE0-D4 against rev-vdW-DF2": {"on_each_member's_sign": {"agree": 3, "disagree": 0}, "on_each_pair's_order": {"agree": 2, "disagree": 0, "too_close_to_tell": 1}, "mean_difference": -28.9, "mean_absolute_difference_as_percent_of_the_mean_size": 18.1, "mean_absolute_difference_in_changes_between_members_as_percent_of_their_mean_size": 84.4}}}]}